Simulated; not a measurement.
{"material": "amorphous HfZnO₃ on GaN", "family": "amorphous insulators on GaN and silicon carbide", "design": {"channel": "GaN", "host": "Zn", "guest": "Hf", "share": 0.5, "nitrogen": 0}, "what": "one cell of amorphous HfZnO₃", "formula": "Hf23Zn23O69", "method": "Quenched from the melt with the learned potential PET-MAD, which also gave the vibrations, and relaxed with its cell in r²SCAN (our DFT code). The gap with vibrations is from one snapshot, so its difference from the gap at rest is noisy. A gap is at Γ. It passes over one filled level for every 20 anions, and up to as many empty ones that are spread over fewer than ten atoms. The optical permittivity is from r²SCAN in VASP.", "check_against_measurements": {"summary": "Barriers for holes were compared with 18 photoemission values from three groups, mostly of simple oxides on GaN. A change of insulator within one group's values was 0.63 eV off, against 1.03 eV for predicting no change, but among the metal oxides alone it was hardly better than predicting no change. Barriers for electrons failed the same check (1.6 eV off, no better than no change), and oxynitrides, the interface's own dipole and the other properties are unchecked.", "properties": {"barrier for holes": {"bar": "missed, with an error in a change of 0.63 eV, where 0.5 was allowed and predicting no change gives 1.03", "least_change_taken_as_resolved": "0.65 eV"}}, "failed": {"barrier for electrons": "an error in a change of 1.63 eV, against a bar of 0.50 and 1.60 for predicting no change"}}, "known_limit": "Against 12 measured cases on GaN and SiC, ten of this method's conduction edges were within about 0.8 eV, as often high as low. MgO's was about 3 eV too low, and that of an oxide of Al and Ti 1.5 eV too high. So a change in the barrier for electrons between insulators was no better than predicting none.", "caveats": ["By our own rule, a cell is partly crystallised if its cations' strongest Bragg peak is over half a perfect crystal's. Glassy ones have 0.15 to 0.4 of it, and some lie between.", "The hybrid's gaps of these glasses can miss those of real films by about 2 eV either way. Silica's is 9.9 eV against a measured 8.9 (Afanas'ev and Stesmans, 2000), and MgO's barriers on GaN are 2.3 eV for holes and 0.1 for electrons, against a measured 1.2 and 2.8 (Supardan and colleagues, 2019)."], "quench_ps": 14.4, "partly_crystallised": false, "density_g_cm3": 7.798, "optical_permittivity_zz": 4.076, "gap_ev": {"r2scan": 3.339, "hse06": 4.501, "dielectric_dependent_pbe0": 5.195, "dielectric_dependent_pbe0_with_vibrations": 5.016}, "cations": {"Hf": {"anions_around": 6.261, "median_bond_angstrom": 2.108}, "Zn": {"anions_around": 4.174, "median_bond_angstrom": 1.994}}, "largest_force_left_ev_angstrom": 0.035, "structure_from_learned_potential": {"lattice_angstrom": [[11.271, 0.0, 0.0], [0.0, 11.271, 0.0], [0.0, 0.0, 11.271]], "sites_fractional": [["O", 0.4238, 0.9986, 0.9549], ["Zn", 0.4698, 0.3014, 0.7343], ["Zn", 0.2224, 0.8387, 0.28], ["O", 0.0671, 0.39, 0.8965], ["O", 0.7781, 0.4572, 0.4785], ["O", 0.1768, 0.2456, 0.6742], ["O", 0.8712, 0.0648, 0.2359], ["Hf", 0.3728, 0.4453, 0.2312], ["O", 0.0183, 0.6314, 0.4564], ["O", 0.0522, 0.3694, 0.4066], ["O", 0.3201, 0.5609, 0.0908], ["O", 0.1671, 0.6786, 0.2624], ["O", 0.176, 0.9413, 0.8675], ["O", 0.0598, 0.9436, 0.3298], ["O", 0.8489, 0.9273, 0.7367], ["Zn", 0.9149, 0.7799, 0.9912], ["Zn", 0.3943, 0.4775, 0.9639], ["O", 0.6809, 0.7219, 0.5249], ["O", 0.0867, 0.6644, 0.7636], ["Zn", 0.9178, 0.2995, 0.8464], ["Hf", 0.6185, 0.068, 0.5664], ["Hf", 0.0257, 0.9948, 0.1568], ["Zn", 0.2174, 0.7688, 0.8048], ["Zn", 0.798, 0.9663, 0.358], ["Hf", 0.8339, 0.2079, 0.1317], ["O", 0.817, 0.7278, 0.8478], ["Hf", 0.9012, 0.5243, 0.0935], ["Hf", 0.8304, 0.634, 0.4531], ["Hf", 0.1121, 0.2968, 0.046], ["O", 0.1175, 0.8398, 0.1057], ["O", 0.2461, 0.3109, 0.1631], ["O", 0.9697, 0.1317, 0.8045], ["O", 0.5598, 0.7444, 0.0164], ["O", 0.5981, 0.915, 0.6767], ["O", 0.5168, 0.3756, 0.3274], ["Hf", 0.1648, 0.6612, 0.0802], ["O", 0.3754, 0.3098, 0.5729], ["O", 0.0108, 0.6398, 0.9859], ["O", 0.2892, 0.9422, 0.3933], ["Zn", 0.5877, 0.9161, 0.0491], ["O", 0.1719, 0.4789, 0.6172], ["Hf", 0.9287, 0.5862, 0.7902], ["O", 0.2255, 0.1798, 0.4205], ["O", 0.6136, 0.6804, 0.7698], ["Hf", 0.5975, 0.2115, 0.3049], ["O", 0.0066, 0.1522, 0.0671], ["O", 0.9398, 0.3484, 0.1155], ["O", 0.8825, 0.2308, 0.5473], ["Zn", 0.7351, 0.7609, 0.2264], ["Hf", 0.8942, 0.0768, 0.6395], ["Hf", 0.6235, 0.3564, 0.0122], ["Hf", 0.7346, 0.7946, 0.6856], ["O", 0.285, 0.0033, 0.6651], ["O", 0.7963, 0.6873, 0.0876], ["O", 0.466, 0.3745, 0.0913], ["Zn", 0.0335, 0.7991, 0.4138], ["O", 0.9044, 0.5444, 0.2786], ["Hf", 0.2699, 0.9248, 0.0221], ["Zn", 0.664, 0.154, 0.8558], ["O", 0.6882, 0.6195, 0.3249], ["O", 0.783, 0.9882, 0.5289], ["Zn", 0.2741, 0.1633, 0.2549], ["Zn", 0.133, 0.6401, 0.5977], ["O", 0.4711, 0.555, 0.5438], ["O", 0.909, 0.9368, 0.0322], ["Zn", 0.8995, 0.312, 0.4032], ["Hf", 0.0843, 0.5239, 0.3221], ["O", 0.459, 0.0159, 0.5002], ["O", 0.6262, 0.244, 0.4951], ["O", 0.8769, 0.4186, 0.7227], ["O", 0.3631, 0.7276, 0.6963], ["O", 0.6687, 0.9958, 0.9217], ["Zn", 0.8455, 0.9945, 0.8901], ["O", 0.5932, 0.416, 0.6791], ["Hf", 0.7524, 0.3432, 0.6177], ["O", 0.1773, 0.7927, 0.5333], ["Zn", 0.1438, 0.034, 0.4533], ["O", 0.4434, 0.1236, 0.2609], ["O", 0.7768, 0.2843, 0.293], ["Zn", 0.7199, 0.4548, 0.2896], ["O", 0.7206, 0.4605, 0.1184], ["O", 0.8627, 0.658, 0.6362], ["O", 0.0614, 0.0368, 0.6036], ["Zn", 0.1879, 0.3992, 0.7701], ["O", 0.2788, 0.7487, 0.9668], ["Zn", 0.5095, 0.3839, 0.5035], ["O", 0.5652, 0.5048, 0.9128], ["O", 0.2571, 0.454, 0.3701], ["Hf", 0.5412, 0.6553, 0.4195], ["O", 0.3695, 0.8632, 0.1761], ["Zn", 0.5131, 0.9835, 0.8066], ["O", 0.2035, 0.0488, 0.1406], ["O", 0.4985, 0.1307, 0.7005], ["O", 0.3578, 0.4581, 0.8005], ["O", 0.2183, 0.1963, 0.9185], ["O", 0.522, 0.2502, 0.8978], ["Hf", 0.4707, 0.9545, 0.3211], ["Hf", 0.4755, 0.578, 0.7201], ["Zn", 0.3814, 0.1704, 0.9481], ["Hf", 0.3351, 0.8645, 0.5624], ["O", 0.4579, 0.8032, 0.4343], ["Hf", 0.681, 0.64, 0.9421], ["O", 0.855, 0.7972, 0.3583], ["O", 0.8229, 0.5137, 0.926], ["Zn", 0.4419, 0.7076, 0.1321], ["O", 0.6479, 0.2089, 0.1306], ["O", 0.0918, 0.4985, 0.1392], ["O", 0.6335, 0.0472, 0.3698], ["Zn", 0.3587, 0.1374, 0.5758], ["Hf", 0.1489, 0.0905, 0.7631], ["O", 0.4517, 0.6053, 0.2713], ["O", 0.7807, 0.2532, 0.9518], ["Hf", 0.2019, 0.3392, 0.512], ["O", 0.607, 0.876, 0.2179], ["O", 0.7326, 0.1693, 0.6998]]}, "structure_after_r2scan": {"lattice_angstrom": [[11.276, 0.061, -0.069], [0.061, 11.273, 0.026], [-0.069, 0.026, 11.246]], "sites_fractional": [["O", 0.4239, 0.0003, 0.9578], ["Zn", 0.4662, 0.3017, 0.732], ["Zn", 0.222, 0.836, 0.2809], ["O", 0.0651, 0.3923, 0.8958], ["O", 0.7782, 0.4555, 0.4779], ["O", 0.1837, 0.2433, 0.6749], ["O", 0.8702, 0.064, 0.2349], ["Hf", 0.3737, 0.447, 0.2309], ["O", 0.0208, 0.6309, 0.4566], ["O", 0.0536, 0.3682, 0.4036], ["O", 0.3179, 0.5584, 0.0893], ["O", 0.1693, 0.6764, 0.2611], ["O", 0.1786, 0.9413, 0.8675], ["O", 0.0594, 0.9417, 0.3303], ["O", 0.8504, 0.9265, 0.7381], ["Zn", 0.9118, 0.7828, 0.9888], ["Zn", 0.3913, 0.4752, 0.9623], ["O", 0.6837, 0.7203, 0.5235], ["O", 0.0899, 0.662, 0.7671], ["Zn", 0.9166, 0.2993, 0.8482], ["Hf", 0.6185, 0.0666, 0.5669], ["Hf", 0.0259, 0.9951, 0.1573], ["Zn", 0.22, 0.7681, 0.8054], ["Zn", 0.7985, 0.9653, 0.3574], ["Hf", 0.8337, 0.2093, 0.1323], ["O", 0.8169, 0.7269, 0.8469], ["Hf", 0.8987, 0.5263, 0.0951], ["Hf", 0.8327, 0.6318, 0.4523], ["Hf", 0.1105, 0.3009, 0.0483], ["O", 0.1182, 0.8401, 0.1063], ["O", 0.2466, 0.3121, 0.1643], ["O", 0.9714, 0.1321, 0.8037], ["O", 0.5585, 0.7462, 0.0129], ["O", 0.5978, 0.9131, 0.6772], ["O", 0.5229, 0.3791, 0.3256], ["Hf", 0.1635, 0.6617, 0.0789], ["O", 0.3779, 0.3103, 0.5689], ["O", 0.0077, 0.6403, 0.9859], ["O", 0.2892, 0.9402, 0.3936], ["Zn", 0.5878, 0.9179, 0.0477], ["O", 0.165, 0.4761, 0.6163], ["Hf", 0.9316, 0.5846, 0.793], ["O", 0.2253, 0.1779, 0.4236], ["O", 0.6157, 0.6793, 0.7664], ["Hf", 0.5983, 0.2095, 0.3042], ["O", 0.0081, 0.1555, 0.0729], ["O", 0.937, 0.3508, 0.1131], ["O", 0.8827, 0.2291, 0.5456], ["Zn", 0.7337, 0.7606, 0.2265], ["Hf", 0.895, 0.075, 0.6391], ["Hf", 0.6218, 0.3572, 0.0108], ["Hf", 0.7367, 0.7942, 0.6843], ["O", 0.2886, 0.0018, 0.6667], ["O", 0.7952, 0.6905, 0.0863], ["O", 0.4662, 0.3744, 0.0916], ["Zn", 0.033, 0.8005, 0.419], ["O", 0.9053, 0.5458, 0.2787], ["Hf", 0.2712, 0.9259, 0.0239], ["Zn", 0.6588, 0.1554, 0.8528], ["O", 0.688, 0.6192, 0.3239], ["O", 0.7827, 0.9852, 0.5301], ["Zn", 0.2722, 0.1635, 0.2564], ["Zn", 0.1333, 0.6404, 0.6003], ["O", 0.474, 0.5552, 0.5446], ["O", 0.9114, 0.9398, 0.0303], ["Zn", 0.8981, 0.3184, 0.4039], ["Hf", 0.0854, 0.5242, 0.3216], ["O", 0.459, 0.0168, 0.4999], ["O", 0.6263, 0.2417, 0.4935], ["O", 0.8766, 0.4178, 0.7228], ["O", 0.3652, 0.7264, 0.6972], ["O", 0.6674, 0.997, 0.9203], ["Zn", 0.843, 0.9992, 0.8893], ["O", 0.5948, 0.4124, 0.6796], ["Hf", 0.7538, 0.3412, 0.6178], ["O", 0.1784, 0.7933, 0.5357], ["Zn", 0.1436, 0.0325, 0.4534], ["O", 0.4426, 0.1254, 0.2619], ["O", 0.776, 0.2857, 0.2914], ["Zn", 0.7052, 0.4529, 0.2881], ["O", 0.7159, 0.4651, 0.116], ["O", 0.867, 0.6568, 0.6364], ["O", 0.0625, 0.0352, 0.6049], ["Zn", 0.1862, 0.3967, 0.77], ["O", 0.2799, 0.7492, 0.9701], ["Zn", 0.5126, 0.3846, 0.5037], ["O", 0.5615, 0.5076, 0.9094], ["O", 0.2594, 0.4533, 0.3703], ["Hf", 0.5428, 0.6555, 0.4207], ["O", 0.3695, 0.8624, 0.1781], ["Zn", 0.5104, 0.983, 0.8064], ["O", 0.2041, 0.0475, 0.1423], ["O", 0.5008, 0.1303, 0.7008], ["O", 0.3565, 0.4566, 0.7974], ["O", 0.2169, 0.1972, 0.9215], ["O", 0.5183, 0.2532, 0.897], ["Hf", 0.4701, 0.9541, 0.3206], ["Hf", 0.478, 0.5755, 0.7223], ["Zn", 0.3811, 0.1733, 0.9528], ["Hf", 0.3376, 0.8641, 0.5634], ["O", 0.4621, 0.8047, 0.437], ["Hf", 0.6801, 0.6411, 0.9401], ["O", 0.8552, 0.7959, 0.3598], ["O", 0.8213, 0.5134, 0.9255], ["Zn", 0.4435, 0.7084, 0.1297], ["O", 0.6472, 0.2098, 0.1296], ["O", 0.0909, 0.4978, 0.1387], ["O", 0.6335, 0.045, 0.3697], ["Zn", 0.3572, 0.137, 0.5745], ["Hf", 0.1499, 0.0903, 0.7636], ["O", 0.4509, 0.607, 0.2711], ["O", 0.7781, 0.2529, 0.951], ["Hf", 0.2033, 0.3394, 0.5111], ["O", 0.6052, 0.8766, 0.2171], ["O", 0.7344, 0.1675, 0.6995]]}, "run_times": ["r²SCAN and HSE06 on the channel's crystal in our DFT code (4 atoms): 11 s on 16 vCPUs (Intel Xeon).", "melt, quench and vibrations of the glass with PET-MAD, 6 runs (115 atoms): 2,592 to 3,859 s each on 4 vCPUs (AMD EPYC).", "r²SCAN relaxation of the glass in our DFT code, 6 runs (115 atoms): 152 to 586 s each on 16 vCPUs (AMD EPYC, Intel Xeon).", "levels of the glass in our DFT code, once with HSE06 and twice with dielectric-dependent PBE0, 6 runs (115 atoms): 566 to 1,072 s each on 16 vCPUs (AMD EPYC, Intel Xeon).", "melt and quench of the insulator on the channel with PET-MAD, 10 runs (297 atoms): 714 to 2,907 s each on 16 vCPUs (AMD EPYC, Intel Xeon).", "r²SCAN relaxation of the stack in our DFT code, 10 runs (387 atoms): 479 to 3,977 s each on 16 vCPUs (AMD EPYC, Intel Xeon)."]}